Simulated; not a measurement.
{"formula": "InSbTe3", "space_group": "Pnma", "property": "vacancy", "of": {"defect": "In vacancy", "charge": 0}, "method": {"name": "r²SCAN+rVV10 supercell, relaxed in a fixed cell", "program": "dft", "known_error": "In 25 pure metals the vacancy's energy was 0.3 eV from the measured one on average and up to 1.1 eV off, and five vacancies other than O's in compounds with a gap were 0.2 to 1.1 eV too low; no alloy or metallic compound was checked, and of magnetic compounds only two oxides, whose O vacancies were 0.3 and 0.9 eV too high."}, "notes": ["Only the neutral defect was calculated, though in a crystal with a gap a charged one may cost less.", "The values leave out spin–orbit coupling.", "The remaining notes are on the crystal's structure and ground state.", "Without spin–orbit coupling, a narrow gap in r²SCAN+rVV10 of a compound of Sb, Te, Hg or Tl can be too wide as well as too narrow."], "values": {"formation_energy_with_its_atom_put_in_its_element_eV": null, "element_as": null, "change_of_net_moment_muB": null}, "structure": {"cell": {"a": 10.872, "b": 4.399, "c": 14.585}, "sites": [["In", "4c", 0.1014, 0.25, 0.0734], ["Sb", "4c", 0.0293, 0.25, 0.6233], ["Te", "4c", 0.0568, 0.25, 0.8817], ["Te", "4c", 0.1469, 0.25, 0.4532], ["Te", "4c", 0.2929, 0.25, 0.1949]], "relaxed_in": "r²SCAN+rVV10", "starting_structure": "a guess, made by putting other elements into another crystal's structure, and relaxing or resizing it with learned potentials"}, "ground_state": {"method": "r²SCAN+rVV10", "program": "dft", "energy_above_hull_meV_per_atom": 36, "magnetic_order": "none"}, "notes_on_the_results": {"notes": ["Its energy isn't settled. Of the 45 atoms over 5.1 Å away, it moves 16 by more than the 0.5 Å that is allowed. The largest such move is Te's 1.75 Å, so the supercell may be too small for it, or the crystal unstable. The crystal itself has a lower form, into which the defect lets it relax. With the atom put back, the supercell of 60 atoms relaxes to 6 meV per atom under the crystal, or 0.38 eV in all. There Te has moved furthest, by 0.98 Å, and to within 0.1 Å the space group is Pmn2_1. In a supercell of 60 atoms that repeats every 10.9 Å, the calculation gave 2.21 eV for the vacancy, against fcc In (space group Fm-3m). The vacancy is set against the supercell relaxed without it, which lies 0.38 eV under the undistorted crystal. A lone vacancy's energy in this crystal may be very different, so nothing here counts as a value. A learned potential (PET-OMat) gave DFT its first guess. Seven further starting structures for DFT had a new bond between two of the vacancy's anions, or one anion moved into the empty site. One of the first kind gave the lowest form. Its lead over the other forms may include the crystal's own gain."]}, "run_times": {"this_property": ["The learned potential PET-OMat, relaxations of a supercell with a vacancy (59 atoms, 1 defect position): 60 s on 16 vCPUs (AMD EPYC).", "r²SCAN+rVV10 relaxation in a fixed cell, 13 runs (8 k-points): from 81 s (59 atoms, 13 steps) to 8.8 min (59 atoms, 17 steps) on 16 vCPUs, summing to 61 min.", "r²SCAN+rVV10 single point, 25 runs: from 33 s (20 atoms, 72 k-points) to 9.3 min (59 atoms, 24 k-points, spin-polarised) on 16 vCPUs, summing to 64 min.", "r²SCAN+rVV10 single point (20 atoms, 24 k-points): 21 s on 4 vCPUs (Intel Xeon).", "Together these used 34 vCPU-hours.", "Its runs, timed or not, include those on the perfect crystal, but not any shared ones behind its element's energy."]}}